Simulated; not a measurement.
{"formula": "Ge3Se2S", "space_group": "C2/m", "property": "Seebeck coefficient against doping and temperature", "of": {"carriers": "holes"}, "method": {"name": "Boltzmann equation at a constant relaxation time, on r²SCAN's bands with spin–orbit coupling", "program": "The DFT code and BoltzTraP2 26.3.1", "known_error": "In our tests on six undoped semimetals at 300 K, it had the wrong sign in four, and missed the measured coefficients by 9 to 177 μV/K. In later tests with the DFT code on ScAs and WSi₂, whose bands overlap by over 1 eV, it had the right signs, and missed their small coefficients by up to 7 μV/K. In our tests on 18 doped crystals with gaps under 1 eV in r²SCAN, it missed 76 measured coefficients by 24 μV/K in the median, and nine in ten by under 100."}, "notes": ["Each mass is that of one parabolic band with as many holes and the same conductivity or Seebeck coefficient. Those are of the holes alone, and count the undoped crystal's own among them.", "The values without an axis are for grains of all orientations side by side. In so low a symmetry the axes are the conductivity's principal ones, which are found anew at each doping and temperature.", "While one sign of carrier conducts, the coefficient depends on how the relaxation time changes with energy, and not on its length. The second set of values has scattering in proportion to the density of states, which in doped crystals missed measurements by more, nearly always falling short, and sometimes had the wrong sign. Among undoped semimetals it had the measured sign in CoSi, NbP, NbAs, TaAs and ScAs, but on r²SCAN's bands not in Fe₂VAl.", "Doping only moves the Fermi level in the static crystal's bands, which is crude at 10²¹ per cm³. Phonon drag and polarons are left out, and whether the crystal can be so doped or so heated isn't calculated."], "caution": "Some of these results are doubtful; see the notes after them.", "structure": {"cell": {"a": 6.788, "b": 11.805, "c": 6.798, "beta": 109.53}, "sites": [["Ge", "4i", 0.2469, 0, 0.7544], ["Ge", "8j", 0.2504, 0.1699, 0.2622], ["Se", "2a", 0, 0, 0], ["Se", "2d", 0, 0.5, 0.5], ["Se", "4g", 0, 0.3372, 0], ["S", "4h", 0, 0.172, 0.5]], "relaxed_in": "r²SCAN", "starting_structure": "a calculated one from the Alexandria database"}, "values": {"net_doping_per_cm3": [1e+18, 1e+19, 1e+20, 1e+21], "seebeck_coefficient_microvolt_per_K": {"300 K": [106, 82, 39, null], "600 K": [62, 119, 83, null], "900 K": [48, 87, 129, null]}, "seebeck_coefficient_with_scattering_by_density_of_states_microvolt_per_K": {"300 K": [67, 17, -4, null], "600 K": [68, 44, -5, null], "900 K": [61, 53, 4, null]}, "seebeck_coefficient_by_axis_microvolt_per_K": {"best conducting": {"300 K": [106, 82, 39, null], "600 K": [63, 120, 84, null], "900 K": [50, 89, 130, null]}, "second": {"300 K": [105, 82, 38, null], "600 K": [61, 118, 81, null], "900 K": [46, 85, 126, null]}, "third": {"300 K": [106, 83, 39, null], "600 K": [62, 119, 83, null], "900 K": [49, 88, 130, null]}}, "conductivity_over_relaxation_time_1e18_per_ohm_m_s": {"300 K": [1.1, 4.5, 25, null], "600 K": [3.2, 4.8, 24, null], "900 K": [6.8, 7.6, 22, null]}, "conductivity_over_relaxation_time_by_axis_1e18_per_ohm_m_s": {"best conducting": {"300 K": [1.1, 4.7, 26, null], "600 K": [3.2, 4.9, 25, null], "900 K": [7.0, 7.8, 23, null]}, "second": {"300 K": [1.1, 4.6, 25, null], "600 K": [3.2, 4.8, 24, null], "900 K": [6.9, 7.6, 22, null]}, "third": {"300 K": [1.0, 4.3, 24, null], "600 K": [3.0, 4.6, 23, null], "900 K": [6.6, 7.3, 22, null]}}, "undoped_seebeck_coefficient_microvolt_per_K": {"300 K": 61, "600 K": 49, "900 K": 43}, "undoped_seebeck_coefficient_with_scattering_by_density_of_states_microvolt_per_K": {"300 K": 81, "600 K": 70, "900 K": 62}, "undoped_seebeck_coefficient_by_axis_microvolt_per_K": {"best conducting": {"300 K": 64, "600 K": 50, "900 K": 45}, "second": {"300 K": 60, "600 K": 48, "900 K": 41}, "third": {"300 K": 58, "600 K": 50, "900 K": 44}}, "undoped_conductivity_over_relaxation_time_1e18_per_ohm_m_s": {"300 K": 0.84, "600 K": 3.1, "900 K": 6.8}, "undoped_conductivity_over_relaxation_time_by_axis_1e18_per_ohm_m_s": {"best conducting": {"300 K": 0.87, "600 K": 3.1, "900 K": 7.0}, "second": {"300 K": 0.86, "600 K": 3.1, "900 K": 6.8}, "third": {"300 K": 0.8, "600 K": 2.9, "900 K": 6.5}}, "undoped_carriers_of_each_sign_per_cm3": {"300 K": 9.8e+17, "600 K": 5.3e+18, "900 K": 1.6e+19}, "fermi_level_below_the_valence_band_top_eV": {"300 K": [0.05, 0.15, 0.38, null], "600 K": [0.08, 0.13, 0.36, null], "900 K": [0.11, 0.13, 0.32, null]}, "conductivity_mass_in_electron_masses": {"300 K": [0.045, 0.062, 0.11, null], "600 K": [0.066, 0.073, 0.12, null], "900 K": [0.09, 0.094, 0.13, null]}, "seebeck_mass_in_electron_masses": {"300 K": [0.092, 0.13, 0.28, null], "600 K": [0.14, 0.16, 0.31, null], "900 K": [0.22, 0.23, 0.37, null]}, "highest_power_factor_over_relaxation_time_1e10_W_per_m_K2_s": {"300 K": 6.0, "600 K": 31, "900 K": 71}, "doping_at_that_power_factor_per_cm3": {"300 K": 2e+20, "600 K": 3e+20, "900 K": 4e+20}, "seebeck_coefficient_at_that_power_factor_microvolt_per_K": {"300 K": 36, "600 K": 79, "900 K": 112}, "with_a_coefficient_of_at_least_100_microvolt_per_K": {"highest_power_factor_over_relaxation_time_1e10_W_per_m_K2_s": {"300 K": 2.8, "600 K": 13}, "doping_at_that_power_factor_per_cm3": {"300 K": 5e+18, "600 K": 4e+19}, "seebeck_coefficient_at_that_power_factor_microvolt_per_K": {"300 K": 100, "600 K": 101}}, "overlap_of_these_bands_eV": 0.01}, "ground_state": {"method": "r²SCAN", "program": "dft", "energy_above_hull_meV_per_atom": 128, "magnetic_order": "none"}, "notes_on_the_results": {"notes": ["The undoped crystal's own electrons and holes change the coefficient by 10 μV/K or more up to 10¹⁸ per cm³ at 300 K, up to 10¹⁹ at 600 K and up to 10¹⁹ at 900 K, and the second set's often at heavier doping and lower temperature too. Those values hang on the overlap, and on giving electrons and holes the same relaxation time. r²SCAN can close a real gap. HSE06 gives these bands a gap of 0.15 eV.", "The bands have next to no gap or overlap, against a gap or overlap of under 0.05 eV without spin–orbit coupling. A narrow gap or an overlap can change much with the method, and these results with it.", "Within 0.3 eV of their top, the valence bands have maxima at the zone-boundary point k = (0, 1, 0) (one valley), at the zone-boundary point k = (0.5, 0.5, −0.5) (2 valleys, 0.01 eV lower) and at Γ (one valley, 0.03 eV lower). Here k is in the reciprocal axes of the conventional cell. Valleys with a barrier of under 15 meV between them count as one. Where two bands cross, the interpolation can make the crossing look like a valley.", "The sums count the calculated bands' states within 1.2 eV of the band edges, with BoltzTraP2's limit on the Fermi function's argument (fd._FD_XMAX) set to 60. For the second set, our script finds the mean squared velocity at each energy in bins of 0.005 meV, on up to eight randomly shifted k-meshes.", "BoltzTraP2 interpolated the bands from 664 k-points that symmetry leaves distinct, and misses further points near the edges by about 3 meV. As a check, the sums were repeated with those further points in the interpolation, and on a coarser mesh of the interpolated bands, each time with other random shifts. That changes the given tables of Seebeck coefficients and conductivities by 2% or less, with a coefficient's size taken as at least 86 μV/K and at most 500.", "If the real crystal has a gap, even HSE06 may leave it too narrow or closed, since the structure was relaxed without one, which can move the bonds that set it.", "The undoped values hang on the overlap, and the coefficient above all on the assumption that electrons and holes have the same relaxation time.", "A null Seebeck coefficient at one doping is where the Fermi level would lie over 0.5 eV beyond the overlap, which wasn't calculated.", "The highest power factor is sought among the dopings of 10¹⁷ to 10²¹ per cm³ that give the coefficient the carriers' own sign, and leave the Fermi level within 0.5 eV of the overlap. At 300, 600 and 900 K it is still rising at one of those limits. At 300 and 600 K its coefficient is under 100 μV/K in size, so the carriers' own conduction of heat would leave a poor thermoelectric.", "The remaining notes are on the crystal's structure and ground state.", "The ground state's bands, in r²SCAN, touch or overlap only slightly, and that functional can close a real gap."]}, "run_times": {"this_property": ["r²SCAN+SOC single point with band energies, 5 runs (12 atoms, 6×6×6 k-mesh): from 43 s (bands at 55 k-points) to 95 s (bands at 170 k-points) on 16 vCPUs (AMD EPYC), summing to 6.2 min.", "BoltzTraP2, band interpolation and Boltzmann transport, 3 runs (12 atoms, 11 bands): from 59 s to 81 s (both of those: 664 irreducible k-points) on 4 vCPUs (AMD EPYC), summing to 3.3 min.", "BoltzTraP2, band interpolation and search for valleys (12 atoms, 11 bands, 664 irreducible k-points): 24 s on 4 vCPUs (AMD EPYC).", "Together these used 1.9 vCPU-hours."]}}